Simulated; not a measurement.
{"title": "Cl* + H* → HCl(g), at neighbouring atoms of two dimers in one row (Ge–Cl and Ge–H) on Ge(001)-2×1, with one C atom as the first atom's partner in its dimer", "sort": "recombinative desorption", "process": "epitaxy on Ge from the vapour, or its doping, pretreatment or contamination", "equation": "Cl* + H* → HCl(g)", "surface": "Ge(001)-2×1, with one C atom as the first atom's partner in its dimer: rows of dimers, eight to a cell. It is clean but for the reacting site. The site is neighbouring atoms of two dimers in one row (Ge and Ge), of which the first bears Cl and the second H. In the equation, * marks a group on the surface.", "series": [{"series": "recombinative desorption, as the crystal changes (reaction: Cl* + H* → HCl(g); face: (001)-2×1; cover of the other sites: none; site: neighbouring atoms of two dimers in one row; a guest atom: with one C atom as the first atom's partner in its dimer)", "what_changes": "the crystal", "here": "Ge, at neighbouring atoms of two dimers in one row (Ge–Cl and Ge–H)"}, {"series": "recombinative desorption, as a guest atom changes (reaction: Cl* + H* → HCl(g); crystal: Ge; face: (001)-2×1; cover of the other sites: none; at neighbouring atoms of two dimers in one row (Ge–Cl and Ge–H))", "what_changes": "a guest atom", "here": "with one C atom as the first atom's partner in its dimer"}, {"series": "recombinative desorption, as the reaction changes (crystal: Ge; face: (001)-2×1; cover of the other sites: none; site: neighbouring atoms of two dimers in one row; a guest atom: with one C atom as the first atom's partner in its dimer)", "what_changes": "the reaction", "here": "Cl* + H* → HCl(g), at neighbouring atoms of two dimers in one row (Ge–Cl and Ge–H)"}, {"series": "recombinative desorption, as the cover of the other sites changes (reaction: Cl* + H* → HCl(g); crystal: Ge; face: (001)-2×1; a guest atom: with one C atom as the first atom's partner in its dimer; at neighbouring atoms of two dimers in one row (Ge–Cl and Ge–H))", "what_changes": "the cover of the other sites", "here": "none"}], "method": {"slab": "The slab has 7 atomic layers, and was built at the bulk's r²SCAN+rVV10 lattice constants. Its lowest two layers are held, as is the underside's ending of H. The top's reconstruction and cover were chosen, and weren't tested against others. For this record DFT relaxed all but the 64 held atoms of the slab's 146 (Ge₁₁₁CH₃₃Cl), in a periodic cell of 16.00 by 16.00 Å at 90° (2.56 nm²) that is 25 Å high.", "dft": "Plane-wave PAW DFT in our DFT code, with a cutoff of 510 eV (around which the plane waves fade out), the single k-point (0.25, 0.25), Gaussian smearing of 0.02 eV and a dipole correction. Each gas is one molecule in a box, at the same cutoff. Structures were converged on r²SCAN+rVV10's own forces, to 0.03 eV/Å unless a doubt says otherwise, by our optimiser, in which a learned potential only chooses the next point. Each energy is then a single point with a search for lower electronic states, magnetic ones included. The values in HSE06-D3(BJ), rev-vdW-DF2 and RPBE are such single points on r²SCAN+rVV10's structures, and not those methods' own minima or saddles. RPBE has no dispersion term, so can put a state that dispersion binds, as it does a large adsorbed molecule, far too high.", "search": "Paths were searched with the potential PET-MAD (PET-MAD-S 1.6, learned from r²SCAN without spin), with D3(BJ) added. From 1 choice of reacting atoms it relaxed 95 poses with the bonds half made, tried to climb from 1 of them to saddles, and drove the bonds from 10 other starts, and found 11 paths, repeats included. One of the lowest paths was then tried in DFT. Each saddle has a negative curvature in DFT, and was followed down on both sides. A lower path, or another reaction altogether, may exist.", "zero_point_terms": "They are harmonic, from the vibrations of 9 atoms at and around the reacting bonds, with all the others held. Each is for r²SCAN+rVV10's own states, and needn't suit a method whose value is between others."}, "known_errors": ["This sort of step missed our check against measurements. Against 6 measured barriers to the desorption of H₂ from Si, Ge and diamond, and of HCl and HBr from Ge, with zero-point terms added and the lowest of our mechanisms for each, r²SCAN+rVV10 was off by 0.33 eV on average (15% of their mean size), and too high in 4. On the same structures the error was 0.34 eV (15%) in HSE06-D3(BJ), 0.43 eV (19%) in rev-vdW-DF2, 0.49 eV (21%) in RPBE. Of 8 differences over 0.3 eV between those cases, r²SCAN+rVV10 had the right sign in 8, and was off by 0.63 eV (39%) on average. Most of the references rest on desorption peaks with an assumed prefactor, and are uncertain by about 15%. The largest misses, on diamond, are each for one mechanism. ", "In 94 random steps of this kind, a second search with two to four times the tries found a path more than 0.1 eV lower, or one with no barrier, in 6, where barriers averaged 1.0 eV. Six slower ones hadn't ended, and neither search can find a mechanism that wasn't among its routes.", "On our structures, mostly of non-metals, VASP's single points repeated 133 of r²SCAN+rVV10's barriers to 0.008 eV on average (1% of their mean size), and 159 reaction energies to 0.012 eV (1%). A finer k-mesh moved such values by under 0.01 eV on average (under 1%), and by 0.17 eV at most.", "Energies are electronic ones, extrapolated to no smearing, with no zero-point, thermal or entropy terms and no spin–orbit coupling. They hold for this slab and coverage, and the slab's size wasn't varied for this case."], "reacting_bonds": {"site_and_mechanism": "the two groups join and leave", "bonds_to_form": ["Cl146–H145"], "bonds_to_break": ["Ge15–H145"], "bonds_free_to_break_or_stay": ["Ge11–Cl146"]}, "outcome": "One saddle was found on the path.", "values": [{"quantity": "barrier", "definition": "The energy of the saddle less that of the surface before the step.", "eV": {"r²SCAN+rVV10": 1.67, "HSE06-D3(BJ)": 1.66, "rev-vdW-DF2": 1.39, "RPBE": 1.46}, "agreement": "The slab's 3 methods with dispersion span 0.28 eV, or 17% of r²SCAN+rVV10's value.", "zero_point_term_to_add_eV": {"r²SCAN+rVV10": -0.09}}, {"quantity": "reverse barrier", "definition": "The energy of the saddle less that of the path's end.", "eV": {"r²SCAN+rVV10": 0.15, "HSE06-D3(BJ)": 0.25, "rev-vdW-DF2": 0.21, "RPBE": 0.34}, "agreement": "The slab's 3 methods with dispersion span 0.10 eV, or 67% of r²SCAN+rVV10's value.", "zero_point_term_to_add_eV": {"r²SCAN+rVV10": -0.07}}, {"quantity": "reaction energy", "definition": "The energy of the products apart less that of the surface before the step. It's negative where the step releases energy. The surface after is the lowest of 3 relaxed forms.", "eV": {"r²SCAN+rVV10": 1.65, "HSE06-D3(BJ)": 1.54, "rev-vdW-DF2": 1.27, "RPBE": 0.97}, "agreement": "The slab's 3 methods with dispersion agree on the sign, and span 0.38 eV, or 23% of r²SCAN+rVV10's value. RPBE, without dispersion, has the same sign as r²SCAN+rVV10.", "zero_point_term_to_add_eV": {"r²SCAN+rVV10": -0.05}}, {"quantity": "reaction energy before anything leaves", "definition": "The energy of the path's end less that of the surface before the step.", "eV": {"r²SCAN+rVV10": 1.52, "HSE06-D3(BJ)": 1.41, "rev-vdW-DF2": 1.17, "RPBE": 1.12}, "agreement": "The slab's 3 methods with dispersion agree on the sign, and span 0.35 eV, or 23% of r²SCAN+rVV10's value. RPBE, without dispersion, has the same sign as r²SCAN+rVV10.", "zero_point_term_to_add_eV": {"r²SCAN+rVV10": -0.02}}, {"quantity": "desorption energy of what leaves", "definition": "The energy of the products apart less that of the path's end. It includes the surface's relaxation afterwards, and no barrier to it was searched for.", "eV": {"r²SCAN+rVV10": 0.13, "HSE06-D3(BJ)": 0.13, "rev-vdW-DF2": 0.09, "RPBE": -0.15}, "agreement": "The slab's 3 methods with dispersion agree on the sign, and span 0.04 eV, or 31% of r²SCAN+rVV10's value. RPBE, without dispersion, has the opposite sign to r²SCAN+rVV10.", "zero_point_term_to_add_eV": {"r²SCAN+rVV10": -0.03}}], "rate_constants": {"about": "log₁₀ of rates in s⁻¹ over one saddle at one site, by harmonic transition-state theory. Each takes its method's energies, and r²SCAN+rVV10's quantum vibrations of the atoms that the zero-point terms cover, with those under 50 cm⁻¹ raised to that. The spread is that of the methods with dispersion. It isn't the whole error, since tunnelling, other paths, anharmonic motion and the other atoms' entropy are left out. None is given where a barrier is too low for the theory, or from a molecule that the method binds by under 3kT. They haven't been checked against measurements, and aren't rates of growth or etching.", "tables": [{"of": "From the surface before the step over the saddle.", "rates": [{"celsius": 300, "log10_per_second": {"r²SCAN+rVV10": -1.0, "HSE06-D3(BJ)": -0.9, "rev-vdW-DF2": 1.5, "RPBE": 0.9}, "spread_in_decades": 2.5}, {"celsius": 400, "log10_per_second": {"r²SCAN+rVV10": 1.1, "HSE06-D3(BJ)": 1.2, "rev-vdW-DF2": 3.2, "RPBE": 2.7}, "spread_in_decades": 2.1}, {"celsius": 500, "log10_per_second": {"r²SCAN+rVV10": 2.7, "HSE06-D3(BJ)": 2.7, "rev-vdW-DF2": 4.5, "RPBE": 4.1}, "spread_in_decades": 1.8}]}]}, "notes": ["In rev-vdW-DF2 the atoms' moments differ much from r²SCAN+rVV10's in the surface before the step."], "states": {"about": "All of these are r²SCAN+rVV10's, unless a key names another method. An atom's number is its place in the cell, and a bonded neighbour is any atom within about 1.3 times the sum of the covalent radii, which at a saddle can be a mere contact. Energies count from the surface before the step, with any arriving gas far away. An imaginary wavenumber is from DFT's curvature along a direction that the optimiser's model gave, so its size is a lower limit. Stiff vibrations are the harmonic ones above 1300 cm⁻¹, of the atoms around the reacting bonds alone. Bader's charges are left out where their basins were doubtful, and on a slab with covalent bonds between like atoms, where their signs can mislead. Löwdin's are on another scale, and are too positive by the electrons that their orbitals miss, as their mean shows. Atoms' moments are Hirshfeld's. A slab's gap and edges are those of the whole thin slab at its k-points, surface states and underside included, so they aren't the material's own. Those points omit Γ, so they can overstate even the slab's gap, and serve only to compare states. Where a molecule has no bound empty level, its LUMO is a state of its box. The dipole is the whole cell's, and is positive where its positive end is on top.", "in_order": [{"state": "the surface before the step", "is": "a minimum", "energy_eV": 0.0, "lengths_Å": {"Cl146–H145": 4.12, "Ge15–H145": 1.54, "Ge11–Cl146": 2.19}, "stiff_vibrations_per_cm": [2056], "bonded_neighbours_Å": {"Ge11": "C12 2.00, Cl146 2.19, Ge23 2.48, Ge27 2.48", "Ge15": "H145 1.54, Ge27 2.43, Ge31 2.46, Ge16 2.53", "H145": "Ge15 1.54", "Cl146": "Ge11 2.19"}, "loewdin_charges_e": {"Ge11": 0.54, "Ge15": 0.09, "H145": -0.01, "Cl146": -0.27, "mean of all atoms": 0.03}, "moments_muB": {"cell": 0.0, "C12": 0.43, "Ge16": -0.4}, "gap_eV": {"r²SCAN+rVV10": 0.67, "HSE06-D3(BJ)": 1.0}, "band_edges_from_the_vacuum_eV": {"r²SCAN+rVV10": {"highest_filled": -5.2, "lowest_empty": -4.53}, "HSE06-D3(BJ)": {"highest_filled": -5.3, "lowest_empty": -4.3}}, "dipole_e_Å": -0.31}, {"state": "the path's start", "is": "a minimum", "energy_eV": 0.0, "lengths_Å": {"Cl146–H145": 4.12, "Ge15–H145": 1.54, "Ge11–Cl146": 2.19}}, {"state": "the saddle", "is": "a saddle", "energy_eV": 1.67, "lengths_Å": {"Cl146–H145": 1.53, "Ge15–H145": 1.92, "Ge11–Cl146": 2.63}, "angles_deg": {"Ge15–H145–Cl146": 159, "Ge11–Cl146–H145": 92}, "imaginary_wavenumber_per_cm": 483, "bonded_neighbours_Å": {"Ge11": "C12 1.92, Ge27 2.47, Ge23 2.49, Cl146 2.63", "Ge15": "H145 1.92, Ge27 2.46, Ge16 2.52, Ge31 2.52", "H145": "Cl146 1.53, Ge15 1.92", "Cl146": "H145 1.53, Ge11 2.63"}, "loewdin_charges_e": {"Ge11": 0.46, "Ge15": -0.11, "H145": 0.15, "Cl146": -0.18, "mean of all atoms": 0.03}, "gap_eV": {"r²SCAN+rVV10": 0.49, "HSE06-D3(BJ)": 0.81}, "dipole_e_Å": -0.21}, {"state": "the path's end", "is": "a minimum", "energy_eV": 1.52, "lengths_Å": {"Cl146–H145": 1.31, "Ge15–H145": 2.41, "Ge11–Cl146": 3.48}, "stiff_vibrations_per_cm": [2432], "bonded_neighbours_Å": {"Ge11": "C12 1.88, Ge23 2.46, Ge27 2.47", "Ge15": "Ge27 2.49, Ge16 2.51, Ge31 2.52", "H145": "Cl146 1.31", "Cl146": "H145 1.31"}, "loewdin_charges_e": {"Ge11": 0.38, "Ge15": -0.14, "H145": 0.23, "Cl146": -0.2, "mean of all atoms": 0.03}, "gap_eV": {"r²SCAN+rVV10": 0.58, "HSE06-D3(BJ)": 0.92}, "dipole_e_Å": -0.27}, {"state": "the surface after the step", "is": "a minimum", "bonded_neighbours_Å": {"Ge11": "C12 1.89, Ge27 2.48, Ge23 2.48", "Ge15": "Ge27 2.51, Ge31 2.53, Ge16 2.54"}, "loewdin_charges_e": {"Ge11": 0.35, "Ge15": -0.08, "mean of all atoms": 0.03}, "gap_eV": {"r²SCAN+rVV10": 0.65, "HSE06-D3(BJ)": 1.0}, "band_edges_from_the_vacuum_eV": {"r²SCAN+rVV10": {"highest_filled": -5.03, "lowest_empty": -4.38}, "HSE06-D3(BJ)": {"highest_filled": -5.12, "lowest_empty": -4.12}}, "dipole_e_Å": -0.06}, {"state": "the leaving gas", "is": "a molecule of HCl", "lengths_Å": {"Cl146–H145": 1.28}, "stiff_vibrations_per_cm": [2970], "bonded_neighbours_Å": {"H145": "Cl146 1.28", "Cl146": "H145 1.28"}, "loewdin_charges_e": {"H145": 0.28, "Cl146": -0.19, "mean of all atoms": 0.05}, "homo_lumo_gap_eV": {"r²SCAN+rVV10": 7.77, "HSE06-D3(BJ)": 8.29}}]}, "structures": {"about": "Positions in Å of the reacting groups and the atoms that hold them, with the vacuum along +z. The slab is periodic in its plane, so two bonded atoms may be printed a cell apart. The minima and saddles are r²SCAN+rVV10's.", "the path's start": "Ge11 9.20 8.00 15.05; C12 11.15 7.98 14.60; Ge15 8.74 12.01 15.34; Ge16 11.26 11.80 15.41; Ge23 8.12 6.00 14.05; Ge27 8.13 10.02 14.07; Ge31 8.12 14.07 14.15; H145 8.19 11.95 16.77; Cl146 9.08 7.96 17.23", "the saddle": "Ge11 9.22 8.13 14.86; C12 11.12 7.97 14.66; Ge15 8.60 11.91 15.59; Ge16 11.06 11.76 15.06; Ge23 8.13 6.02 14.11; Ge27 8.16 10.15 13.93; Ge31 8.11 13.98 14.23; H145 8.58 10.43 16.80; Cl146 8.79 9.00 17.30", "the path's end": "Ge11 9.22 8.05 14.81; C12 11.09 7.95 14.61; Ge15 8.55 12.02 15.70; Ge16 10.96 11.79 15.02; Ge23 8.14 5.98 14.04; Ge27 8.15 10.17 14.09; Ge31 8.12 13.99 14.19; H145 8.39 10.31 17.39; Cl146 8.43 9.15 18.01"}, "run_times": ["relaxations with the learned potential PET-MAD and D3(BJ) (146 atoms): 46 s on 8 vCPUs (Intel Xeon).", "r²SCAN+rVV10 relaxation in our DFT code, with the learned potential PET-MAD choosing the steps, 9 runs (144 to 146 atoms): 227 to 1,248 s each on 16 vCPUs (AMD EPYC, Intel Xeon).", "r²SCAN+rVV10 single point in our DFT code, with a search for lower electronic states, 12 runs (144 to 146 atoms): 348 to 2,141 s each on 16 vCPUs (AMD EPYC, Intel Xeon).", "search for the step's paths with the learned potential PET-MAD and D3(BJ) (146 atoms): 439 s on 16 vCPUs (Intel Xeon).", "r²SCAN+rVV10 search for saddles and their ends in our DFT code, with the learned potential PET-MAD choosing the steps (146 atoms): 3,971 s on 16 vCPUs (AMD EPYC).", "r²SCAN+rVV10 relaxation of a molecule in our DFT code, with the learned potential PET-MAD choosing the steps (2 atoms): 8 s on 8 vCPUs (AMD EPYC).", "r²SCAN+rVV10 single point of a molecule in our DFT code, with a search for lower electronic states (2 atoms): 12 s on 8 vCPUs (AMD EPYC).", "rev-vdW-DF2 single point of a molecule in our DFT code, with a search for lower electronic states (2 atoms): 11 s on 8 vCPUs (AMD EPYC).", "RPBE single point of a molecule in our DFT code, with a search for lower electronic states (2 atoms): 6 s on 8 vCPUs (AMD EPYC).", "HSE06-D3(BJ) single point of a molecule in our DFT code, with a search for lower electronic states (2 atoms): 34 s on 8 vCPUs (Intel Xeon).", "rev-vdW-DF2 single point in our DFT code, with a search for lower electronic states (146 atoms): 362 s on 16 vCPUs (AMD EPYC).", "RPBE single point in our DFT code, with a search for lower electronic states (146 atoms): 671 s on 16 vCPUs (AMD EPYC).", "HSE06-D3(BJ) single point in our DFT code, with a search for lower electronic states (146 atoms): 43 s on one H200.", "rev-vdW-DF2 single points on 3 structures in our DFT code, with a search for lower electronic states (146 atoms): 713 s on 16 vCPUs (AMD EPYC).", "RPBE single points on 3 structures in our DFT code, with a search for lower electronic states (146 atoms): 940 s on 16 vCPUs (Intel Xeon).", "HSE06-D3(BJ) single points on 3 structures in our DFT code, with a search for lower electronic states (146 atoms): 103 s on one H200.", "r²SCAN+rVV10 force constants by finite differences in our DFT code, 4 runs (144 to 146 atoms): 807 to 6,057 s each on 16 vCPUs (AMD EPYC).", "r²SCAN+rVV10 force constants by finite differences in our DFT code (2 atoms): 24 s on 8 vCPUs (AMD EPYC)."]}